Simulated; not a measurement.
{"formula": "Al2SiSe", "space_group": "I-42d", "property": "Seebeck coefficient against doping and temperature", "of": {"carriers": "holes"}, "method": {"name": "Boltzmann equation at a constant relaxation time, on r²SCAN's bands with spin–orbit coupling", "program": "The DFT code and BoltzTraP2 26.3.1", "known_error": "In our only tests with gaps over 1 eV in r²SCAN, on three oxides and TiCoSb, whose gaps reach 2.2 eV, it fell short of all 14 measured coefficients, typically by a third."}, "notes": ["BoltzTraP2 interpolated the bands from 326 k-points that symmetry leaves distinct, and misses further points near the edges by about 1 meV.", "Each mass is that of one parabolic band with as many holes and the same conductivity or Seebeck coefficient.", "The values without an axis are for grains of all orientations side by side.", "While one sign of carrier conducts, the coefficient depends on how the relaxation time changes with energy, and not on its length. The second set of values has scattering in proportion to the density of states, which in doped crystals missed measurements by more, nearly always falling short, and sometimes had the wrong sign.", "Doping only moves the Fermi level in the static crystal's bands, which is crude at 10²¹ per cm³. Phonon drag and polarons are left out, and whether the crystal can be so doped or so heated isn't calculated.", "The remaining notes are on the crystal's structure and ground state.", "The gap in r²SCAN is typically 20 to 30% too narrow, by our tests."], "caution": "Some of these results are doubtful; see the notes after them.", "structure": {"cell": {"a": 5.702, "c": 11.528}, "sites": [["Al", "8d", 0.2298, 0.25, 0.125], ["Si", "4a", 0, 0, 0], ["Se", "4b", 0, 0, 0.5]], "relaxed_in": "r²SCAN", "starting_structure": "a calculated one from the Alexandria database"}, "values": {"net_doping_per_cm3": [1e+18, 1e+19, 1e+20, 1e+21], "seebeck_coefficient_microvolt_per_K": {"300 K": [616, 419, 230, 84], "600 K": [716, 518, 322, 143], "900 K": [765, 568, 371, 181]}, "seebeck_coefficient_with_scattering_by_density_of_states_microvolt_per_K": {"300 K": [532, 336, 156, 41], "600 K": [642, 444, 251, 88], "900 K": [691, 505, 309, 129]}, "seebeck_coefficient_by_axis_microvolt_per_K": {"a": {"300 K": [611, 414, 225, 77], "600 K": [707, 509, 313, 134], "900 K": [756, 559, 362, 173]}, "c": {"300 K": [631, 434, 247, 102], "600 K": [739, 541, 345, 162], "900 K": [784, 587, 390, 197]}}, "conductivity_over_relaxation_time_1e18_per_ohm_m_s": {"300 K": [0.046, 0.45, 4.4, 36], "600 K": [0.037, 0.37, 3.6, 31], "900 K": [0.03, 0.3, 3.0, 27]}, "conductivity_over_relaxation_time_by_axis_1e18_per_ohm_m_s": {"a": {"300 K": [0.051, 0.51, 5.0, 37], "600 K": [0.039, 0.39, 3.8, 32], "900 K": [0.031, 0.31, 3.0, 26]}, "c": {"300 K": [0.034, 0.34, 3.4, 33], "600 K": [0.032, 0.32, 3.2, 31], "900 K": [0.029, 0.29, 2.9, 27]}}, "undoped_seebeck_coefficient_microvolt_per_K": {"900 K": -241}, "undoped_seebeck_coefficient_with_scattering_by_density_of_states_microvolt_per_K": {"900 K": -747}, "undoped_seebeck_coefficient_by_axis_microvolt_per_K": {"a": {"900 K": -262}, "c": {"900 K": -194}}, "undoped_conductivity_over_relaxation_time_1e18_per_ohm_m_s": {"900 K": 0.0018}, "undoped_conductivity_over_relaxation_time_by_axis_1e18_per_ohm_m_s": {"a": {"900 K": 0.0019}, "c": {"900 K": 0.0017}}, "undoped_carriers_of_each_sign_per_cm3": {"900 K": 2.1e+16}, "fermi_level_below_the_valence_band_top_eV": {"300 K": [-0.11, -0.05, 0.01, 0.12], "600 K": [-0.3, -0.18, -0.06, 0.09], "900 K": [-0.51, -0.33, -0.15, 0.05]}, "conductivity_mass_in_electron_masses": {"300 K": [0.62, 0.62, 0.64, 0.78], "600 K": [0.77, 0.77, 0.78, 0.9], "900 K": [0.94, 0.94, 0.95, 1.1]}, "seebeck_mass_in_electron_masses": {"300 K": [2.6, 2.6, 2.7, 3.0], "600 K": [2.8, 2.8, 2.8, 2.9], "900 K": [2.8, 2.8, 2.8, 2.7]}, "highest_power_factor_over_relaxation_time_1e10_W_per_m_K2_s": {"300 K": 30, "600 K": 65, "900 K": 88}, "doping_at_that_power_factor_per_cm3": {"300 K": 4e+20, "600 K": 8e+20, "900 K": 1e+21}, "seebeck_coefficient_at_that_power_factor_microvolt_per_K": {"300 K": 137, "600 K": 162, "900 K": 181}, "gap_of_these_bands_eV": 1.45}, "ground_state": {"method": "r²SCAN", "program": "dft", "energy_above_hull_meV_per_atom": 71, "magnetic_order": "none"}, "notes_on_the_results": {"notes": ["The bands have a gap of 1.45 eV, against a gap of 1.46 eV without spin–orbit coupling.", "Within 0.3 eV of their top, the valence bands have maxima at a point near k = (0.31, 0.31, 0) (4 valleys), at Γ (one valley, 0.04 eV lower), at Γ (one valley, 0.07 eV lower), at the zone-boundary point k = (0.5, 0.5, 0) (2 valleys, in one spin–orbit branch, 0.16 eV lower) and further off at other points. Here k is in the reciprocal axes of the conventional cell. Valleys with a barrier of under 15 meV between them count as one. Where the coupling parts the spins, a valley that is named for a point may lie beside it.", "At 900 K and light doping, the undoped crystal's own electrons and holes shrink the second set's values, which then hang on the gap.", "The undoped values hang on the gap, and the coefficient above all on the assumption that electrons and holes have the same relaxation time. At 900 K they hold only for a perfect crystal, since a real one's defects can outnumber so few carriers. At 300 and 600 K the gap is too wide for the sums to give them.", "The highest power factor is sought among the dopings of 10¹⁷ to 10²¹ per cm³ that give the coefficient the carriers' own sign, and leave the Fermi level within 0.5 eV of the gap. At 900 K it is still rising at one of those limits."]}, "run_times": {"this_property": ["r²SCAN+SOC single point with band energies, 3 runs (8 atoms, 75 k-points): from 9 s (bands at 27 k-points) to 26 s (bands at 124 k-points) on 16 vCPUs (AMD EPYC), summing to 60 s.", "r²SCAN+SOC single point with band energies (8 atoms, 75 k-points, bands at 13 k-points): 12 s on 4 vCPUs (AMD EPYC).", "BoltzTraP2, band interpolation and Boltzmann transport (8 atoms, 18 bands, 326 irreducible k-points): 12 s on 4 vCPUs (Intel Xeon).", "BoltzTraP2, band interpolation and search for valleys (8 atoms, 18 bands, 326 irreducible k-points): 11 s on 4 vCPUs (Intel Xeon).", "Together these used 18 vCPU-minutes."]}}